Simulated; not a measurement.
{"material": "amorphous Ti₄₂N₃₆Zr₂₂", "nominal_atomic_percent": {"N": 36.0, "Ti": 42.0, "Zr": 22.0}, "how_its_cells_were_made": "The learned potential PET-MAD-S 1.6 cooled 6 melts of about 100 atoms (starting temperature 3200 to 3800 K) at 220 to 750 K/ps, with its pressure corrected to DFT's, to 45% of their starting temperature, and then to 300 K in a few ps. VASP, in r²SCAN at one k-point, without spin, then relaxed each glass's atoms and volume at 0 K. Springs keep nitrogen atoms from pairing while a cell is hot, so a real melt might lose that nitrogen as gas. So fast a quench leaves more disorder than a real glass has, and the composition may really crystallise or unmix.", "cell": "Number 2 of 4. One cell's values scatter about the glass's.", "atoms_in_the_cell": {"N": 36, "Ti": 42, "Zr": 22}, "structure": {"method": "A learned potential's quench, relaxed in r²SCAN by VASP.", "cubic_cell_side_angstrom": 11.145, "positions_angstrom": {"N": [[9.97, 8.13, 7.42], [7.23, 5.32, 1.14], [6.87, 0.08, 7.04], [9.02, 3.99, 10.09], [10.64, 7.99, 4.84], [3.2, 2.56, 10.26], [1.01, 4.57, 10.89], [0.92, 5.46, 5.35], [8.92, 2.02, 6.54], [0.87, 2.77, 8.28], [0.77, 6.84, 2.42], [6.01, 2.89, 10.6], [3.1, 7.94, 4.48], [9.65, 2.04, 0.67], [7.79, 3.24, 2.89], [3.75, 5.97, 2.65], [6.82, 7.0, 5.07], [1.09, 5.85, 8.16], [3.18, 0.8, 7.89], [8.73, 8.48, 1.68], [1.49, 10.57, 9.95], [3.58, 3.97, 7.59], [1.45, 1.68, 5.52], [0.4, 9.72, 1.73], [2.17, 10.75, 4.09], [10.92, 10.95, 7.48], [4.95, 2.08, 2.5], [4.87, 9.42, 7.78], [3.61, 8.34, 10.23], [10.6, 3.97, 3.06], [2.05, 2.31, 2.6], [8.33, 9.34, 4.87], [6.8, 3.93, 5.41], [6.74, 8.68, 10.33], [9.6, 1.11, 3.56], [5.12, 9.51, 2.59]], "Ti": [[4.85, 6.7, 4.72], [5.78, 0.19, 2.6], [8.29, 1.4, 2.1], [2.37, 7.23, 8.86], [8.8, 7.49, 5.66], [3.71, 3.91, 2.63], [4.82, 0.19, 6.74], [1.74, 0.19, 2.21], [10.82, 2.93, 10.13], [6.26, 2.53, 4.03], [2.0, 2.97, 0.65], [1.09, 3.5, 4.44], [4.33, 4.18, 10.87], [0.42, 7.26, 6.62], [0.27, 0.64, 4.32], [3.47, 10.15, 9.03], [9.22, 2.97, 4.52], [7.94, 2.04, 10.46], [4.0, 9.87, 4.37], [4.59, 5.52, 8.26], [5.24, 7.89, 9.15], [10.95, 2.17, 2.22], [10.89, 1.72, 6.76], [7.7, 7.23, 0.56], [6.31, 10.4, 8.99], [2.21, 6.14, 3.83], [6.96, 2.35, 6.72], [5.4, 5.99, 1.59], [10.6, 7.95, 1.06], [2.44, 2.48, 6.96], [2.51, 5.4, 6.57], [3.52, 8.32, 6.61], [8.99, 3.45, 8.11], [3.93, 8.0, 2.62], [2.09, 4.24, 9.16], [0.13, 4.43, 7.09], [10.22, 9.69, 5.96], [4.72, 3.91, 5.8], [1.86, 1.28, 9.42], [5.1, 9.11, 0.46], [0.46, 5.03, 1.62], [6.28, 3.34, 1.44]], "Zr": [[6.5, 8.91, 6.38], [9.6, 10.01, 2.92], [4.87, 1.09, 0.18], [3.39, 1.54, 4.2], [1.84, 10.78, 6.38], [4.82, 2.45, 8.73], [10.6, 5.79, 9.8], [2.74, 6.35, 0.52], [1.15, 8.81, 3.73], [10.79, 0.19, 0.11], [7.98, 10.13, 0.24], [7.3, 5.3, 3.67], [10.47, 5.97, 4.02], [9.04, 4.17, 1.22], [7.04, 4.8, 10.01], [2.04, 9.24, 0.32], [8.28, 8.01, 8.76], [0.08, 9.33, 8.83], [7.02, 5.58, 6.81], [8.84, 0.34, 8.19], [6.94, 8.48, 3.24], [7.99, 0.33, 5.1]]}}, "density": {"method": "The volume that VASP's r²SCAN gave after the learned potential's quench.", "known_error": "Against 31 measured amorphous metals it was 3% high on average, and its root-mean-square error in a change was 9%.", "g_per_cm3": 5.42}, "resistivity": {"method": "Calculated by the Kubo–Greenwood formula, in r²SCAN without spin, by our plane-wave PAW DFT code, at 500 eV on a shifted 3×3×3 mesh. The formula's delta function is broadened to a half-width of 0.1 eV at 1/e of its height. The conductivity is averaged over the axes. The structure is VASP's relaxed one, with no thermal motion, so the temperature enters only by the Fermi function. Spin–orbit coupling, localisation beyond the cell, and a real sample's impurities, voids and surfaces are left out.", "known_error": "It narrowly missed our bar on 93 measured amorphous metals with under 40% of Mn, Fe and Co. It was about 10% low on average, and the root-mean-square error of the logarithm was 26% (32% among films), against 53% for one constant. By a split made afterwards, the 71 that are based on transition metals give 21% against 28%, with 83% of clearly different pairs in the right order, where our bar is 85%. All ten that measure over 300 µΩ cm came out at 0.4 to 0.7 of that. Only one of the 93 held nitrogen, and none was a boride or phosphide of an early transition metal.", "cautions": ["Some of these results are doubtful; see the notes after them."], "at_300_k_microohm_cm": 241.0, "at_other_broadenings_microohm_cm": {"0.05 eV": 255.0, "0.2 eV": 231.0, "0.4 eV": 222.0}, "notes_on_the_results": {"cautions": ["In this cell, the program found no broadening at which the conductivity is level at 300 K.", "The ten checked alloys that were calculated at over 200 µΩ cm came out at 0.5 to 1.4 of their measured values, and mostly too low."]}}, "density_of_states": {"method": "Our sums over the same levels, in r²SCAN without spin, by our plane-wave PAW DFT code, each broadened by exp(−x²/s²) with s = 0.15 eV, and counting both spins.", "known_error": "It wasn't checked against measurements. A measured Sommerfeld coefficient is larger than the bare one, by the electrons' coupling to vibrations and spins.", "at_the_fermi_level_per_ev_and_atom": 0.61}, "run_times": ["r²SCAN ground state and Kubo–Greenwood sums in our DFT code (100 atoms): 175 s on 16 vCPUs (AMD EPYC)."]}